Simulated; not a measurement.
{"formula": "Mg3MoN4", "space_group": "Pmn2_1", "property": "point defect", "of": {"defect": "Mg vacancy", "site": ["Mg", "2a", 0, 0.1612, 0]}, "method": {"name": "HSE06 supercell at one k-point, with the atoms held where r²SCAN left them after a search in PBEsol, and corrected for its size", "program": "VASP 6.6.1, with our DFT code for the band gap and the permittivities, and pydefect 0.10.1 for the correction", "known_error": "This sort of defect wasn't checked systematically, but donors' levels deeper than 0.1 eV were 0.3 eV from measured ones on average, and anion vacancies' 0.5 eV; it binds localised holes less deeply than our study in r²SCAN, by up to 2 eV in the widest gaps."}, "notes": ["Only the nearest neighbours are listed, so longer bonds may be left out.", "The remaining notes are on the crystal's structure and ground state.", "The gap in r²SCAN is typically 20 to 30% too narrow, by our tests."], "caution": "Some of these results are doubtful; see the notes after them.", "structure": {"cell": {"a": 6.726, "b": 5.816, "c": 5.229}, "sites": [["Mg", "2a", 0, 0.1612, 0], ["Mg", "4b", 0.2476, 0.3309, 0.4993], ["Mo", "2a", 0, 0.8293, 0.4906], ["N", "2a", 0, 0.1351, 0.5969], ["N", "2a", 0, 0.8266, 0.1381], ["N", "4b", 0.2305, 0.6774, 0.5976]], "relaxed_in": "r²SCAN", "starting_structure": "a calculated one from the Materials Project"}, "values": {"host_band_gap_eV": 4.25, "stable_charges": [0, -1, -2], "further_charges_may_be_stable": true, "transition_levels": [{"charges": "0/-1", "above_valence_band_eV": null, "below_conduction_band_eV": null}, {"charges": "-1/-2", "above_valence_band_eV": 1.33, "below_conduction_band_eV": 2.93}]}, "ground_state": {"method": "r²SCAN", "program": "our DFT code", "energy_above_hull_meV_per_atom": 0, "magnetic_order": "none"}, "notes_on_the_results": {"notes": ["Charges from +4 to −2 were calculated, in a supercell of 64 atoms whose images lie 10.3 Å apart. There, at one mean-value k-point, away from Γ, VASP relaxed 36 defect structures with PBEsol, and then, with r²SCAN, the best at each charge that the defect held. A relaxation stops, often at its first step in the second functional, once it is predicted to gain under 4 meV more in the first or 8 meV in the second, and that gain is counted. One that runs out of steps may have up to 50 meV left. The size correction (after Kumagai and Oba) uses a static permittivity of 8.6 to 10.8 by axis. Of two sites it is on the one that is lowest at a charge of −2, by 0.20 eV in PBEsol. Its other charges were started only there, and on another site its levels may differ.", "VASP then ran HSE06 on three of the defect's structures and on the perfect cell, with the atoms held. Those are the states that were stable in r²SCAN or might become so, and the hybrid hasn't tested any other charge. The valence-band top is the perfect cell's highest level, moved by r²SCAN's step from its k-point to the true top, and the gap of 4.3 eV is HSE06's by our DFT code.", "A carrier that is widely spread in r²SCAN isn't shown to be localised in the hybrid. In so small a cell its exchange with itself and the size correction then make its level too deep, so that isn't settled. In our tests such acceptors came out 0.15 to 0.35 eV deeper than measured.", "As the Fermi level rises through the gap, the defect's charge goes from 0 to −1, then −2. (0/−1) isn't settled, and came out 0.18 eV above the valence-band top and 4.07 eV below the conduction-band bottom. (−1/−2) lies 1.33 eV above the valence-band top and 2.93 eV below the conduction-band bottom. No positive state was found to be stable in the gap.", "Counting from the valence-band top, the study from r²SCAN's energies, in the same gap, has (0/−1) not settled; (−1/−2) at 1.47 eV. That study's energy at a charge of −1 isn't plain r²SCAN's, whose self-interaction tends to spread a carrier. The trapped hole's energy is taken from its orbital, as calculated in the same structure without that carrier.", "At a charge of −2, its 4 nearest N (at first 2.08 to 2.11 Å away) move about 0.2 Å outwards. At a charge of −1, with one unpaired electron and 66% of the atoms' spin on two N, its 4 nearest N (at first 2.08 to 2.11 Å away) move about 0.2 Å outwards. At a charge of 0, one N atom nearby moves 1.1 Å, and then has 1 N at 1.44 Å, while one other N atom moves 1.0 Å.", "At a charge of −1, HSE06 leaves a force of 1.0 eV/Å, net of any in the perfect cell, on an atom, so that state might gain up to some tenths of an eV by relaxing. With self-interaction taken out, the study in r²SCAN traps a hole 1.47 eV from the valence-band top, at a charge of −1. Methods can differ by half an eV or more on such a carrier, even on one structure.", "At a charge of 0 or above, the vacancy's holes can bond the anions around it in many ways. So further starting structures brought those anions together, or moved one towards the empty site. The most promising new structures, if any, were also relaxed in r²SCAN, and count where it finds them clearly lower. A still lower one isn't ruled out. At a charge of +1, r²SCAN's own state would be stable. It is left out, since this method can't put a further hole's energy on the same footing as the trapped first one's, so the defect may well turn positive.", "The study in r²SCAN has these doubts, which the hybrid hasn't tested. With the Fermi level at the valence-band top, Mo on Mg's site and a distant vacancy of Mo together cost 7.4 eV less, so there this vacancy may turn into such a pair.", "HSE06 often makes so wide a gap too narrow, by a few tenths of an eV or, in the widest, by over 2 eV, so levels may lie further from one edge or both than is given, and one just inside the true gap may be missed.", "The remaining notes are on the crystal's structure and ground state.", "Learned potentials relaxed some other structures of this formula and put them higher, and DFT didn't calculate them, so one may still be lower."]}, "run_times": {"this_property": ["Our DFT code, r²SCAN single point (16 atoms, 48 k-points): 7 s on 4 vCPUs (AMD EPYC 9R45).", "Our DFT code, HSE06 single point with band energies (16 atoms, 36 k-points, bands at 6 k-points): 66 s on 16 vCPUs (AMD EPYC).", "Our DFT code, r²SCAN single point with band energies (16 atoms, 108 k-points, bands at 4 k-points): 15 s on 4 vCPUs (AMD EPYC).", "Our DFT code, r²SCAN DFPT Γ-point phonons, permittivity and Born charges with their ground state (16 atoms, 48 k-points, further k-points of its own for the field's response): 91 s on 4 vCPUs (Intel Xeon 6975P-C).", "pydefect, finite-size charge corrections, 44 runs: 2 to 3 s each on 4 vCPUs, summing to 1.8 min.", "Its runs, timed or not, include those on the perfect crystal, and the semilocal search for the defect's structures."]}}